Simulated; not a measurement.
{"formula": "Ta6MnRu5", "space_group": "Immm", "property": "relaxed structure and formation energy", "method": {"name": "r²SCAN", "program": "our DFT code", "known_error": "On magnetic metals in our tests, it missed measured formation enthalpies by 0.08 eV per atom and volumes by 2% on average. Its competing phases and elements may have used any of our builds. Put on one zero, their energies agreed within 0.13 meV per atom in nine of ten, but about one magnetic run in fifty ended in another state."}, "notes": ["A learned potential took the relaxation's first steps, and DFT finished it. No distortion of lower symmetry was looked for, except any that an order of spins or orbitals brings, so the crystal may be unstable against one.", "The values with spin–orbit coupling rest on a further run, with no atom moved and the spins started along c. All the others leave it out. In our tests on six compounds, our DFT code and VASP differed by 0.01 eV per atom on average in the coupling's effect on the formation energy.", "The hull is built from a list of measured and predicted phases of these elements, in the same method. Most of those were relaxed by a learned potential and then loosely by DFT, which in a few left the potential's cell as it was.", "In our tests the cohesive energies of 22 transition metals missed by 0.4 eV per atom on average, and a compound carries its elements' errors in proportion.", "The states at the Fermi level are averaged over about 0.1 eV.", "A label such as Ta1 counts that element's sites, in the structure's order.", "The formation energy is relative to bcc Ta, antiferromagnetic δ-Mn (lower in r²SCAN than its usual form) and hcp Ru.", "Our list of phases has no other structure of this formula, so none was compared.", "r²SCAN can give a metal moments that are too large, or that the real one lacks, and can choose the wrong order."], "values": {"formation_energy_eV_per_atom": -0.316, "energy_above_hull_meV_per_atom": 74, "cohesive_energy_eV_per_atom": 7.19, "band_gap_eV": 0.0, "states_at_fermi_level_per_eV_per_atom": 0.66, "unenhanced_sommerfeld_coefficient_mJ_per_K2_per_mol_of_atoms": 1.56, "density_g_per_cm3": 14.66, "volume_Å3_per_atom": 15.54, "magnetic_order": "antiferromagnetic", "kind_of_order_is_decided_in_this_method": true, "net_moment_μB_per_formula_unit": 0.0, "formation_energy_with_spin_orbit_eV_per_atom": -0.328, "band_gap_with_spin_orbit_eV": 0.0, "states_at_fermi_level_with_spin_orbit_per_eV_per_atom": 0.66, "dimensions_of_bonding": 3, "is_polar": false, "nearest_neighbours_Å": {"Ta–Mn": 2.65, "Ta–Ru": 2.7}, "neighbours": {"Ta1": "2 Mn at 2.67 Å, 6 Ru (4 at 2.76 and 2 at 2.80 Å) and 6 Ta (1 at 2.98, 4 at 3.11 and 1 at 3.27 Å)", "Ta2": "1 Mn at 2.65 Å, 7 Ru (4 at 2.70, 2 at 2.74 and 1 at 2.78 Å) and 6 Ta at 3.05 to 3.25 Å", "Mn": "8 Ta (4 at 2.65 and 4 at 2.67 Å) and 2 Ru at 3.13 Å", "Ru1": "8 Ta (4 at 2.70 and 4 at 2.76 Å), 2 Mn at 3.13 Å and 4 Ru at 3.14 Å", "Ru2": "8 Ta (6 at 2.70 and 2 at 2.80 Å) and 4 Ru (2 at 3.08 and 2 at 3.13 Å)", "Ru3": "8 Ta (4 at 2.74, 2 at 2.76 and 2 at 2.78 Å) and 6 Ru (2 at 3.08, 2 at 3.13 and 2 at 3.14 Å)"}, "lowest_mixture_of_other_formulas": [{"formula": "Ta2MnRu3", "space_group": "P4/mmm", "share_of_atoms": 0.5, "formation_energy_eV_per_atom": -0.429, "structure_is_from": "Alexandria"}, {"formula": "Ta3Ru", "space_group": "P4/mmm", "share_of_atoms": 0.333, "formation_energy_eV_per_atom": -0.313, "structure_is_from": "Alexandria"}, {"formula": "TaRu", "space_group": "P2/m", "share_of_atoms": 0.167, "formation_energy_eV_per_atom": -0.429, "structure_is_from": "our own calculations"}], "energy_above_that_mixture_meV_per_atom": 74}, "structure": {"cell": {"a": 4.44, "b": 6.252, "c": 13.436}, "sites": [["Ta", "4g", 0, 0.2385, 0], ["Ta", "8l", 0, 0.2564, 0.3383], ["Mn", "2b", 0, 0.5, 0.5], ["Ru", "2c", 0.5, 0.5, 0], ["Ru", "4i", 0, 0, 0.1763], ["Ru", "4j", 0.5, 0, 0.3348]], "relaxed_in": "r²SCAN", "before_relaxation": {"source": "a calculated one from the Alexandria database", "space_group": "Immm", "cell": {"a": 4.415, "b": 6.352, "c": 13.49}, "sites": [["Ta", "4g", 0, 0.2337, 0], ["Ta", "8l", 0, 0.2594, 0.3396], ["Mn", "2b", 0, 0.5, 0.5], ["Ru", "2c", 0.5, 0.5, 0], ["Ru", "4i", 0, 0, 0.1809], ["Ru", "4j", 0.5, 0, 0.3374]]}}, "run_times": {"relaxation_and_ground_state": ["The learned potential PET-OMat, first guess at the structure, which DFT may not use (12 atoms): 13 s on 4 vCPUs (AMD EPYC).", "Our DFT code, r²SCAN single point, 4 runs (12 atoms): from 18 s (200 k-points, light settings) to 26 s (200 k-points, spin-polarised, light settings) on 4 vCPUs (Intel Xeon), summing to 90 s.", "Our DFT code, r²SCAN single point, 13 runs (spin-polarised): from 6 s (12 atoms, 240 k-points, light settings) to 54 s (24 atoms, 120 k-points, light settings) on 16 vCPUs, summing to 5.4 min.", "Our DFT code, r²SCAN relaxation (12 atoms, 192 k-points, spin-polarised, 6 steps): 16 s on 16 vCPUs (AMD EPYC).", "Our DFT code, r²SCAN single point with band energies (24 atoms, 240 k-points, bands at 133 k-points, spin-polarised): 64 s on 16 vCPUs (AMD EPYC).", "Our DFT code, r²SCAN single point with density of states (24 atoms, 64 k-points, 512-point k-mesh for the density of states, spin-polarised): 43 s on 16 vCPUs (AMD EPYC).", "Our DFT code, r²SCAN+SOC single point with density of states (24 atoms, 64 k-points, 512-point k-mesh for the density of states): 2.4 min on 16 vCPUs (AMD EPYC).", "Together these used 2.8 vCPU-hours."]}}